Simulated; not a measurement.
{"formula": "Sc2RuAu", "space_group": "P4/mmm", "property": "surface energy and work function", "of": {"face": "(1 0 0)", "termination": "half a plane of Sc, with RuAu at 1.63 Å beneath it as cut"}, "method": {"name": "r²SCAN on a slab", "program": "dft", "known_error": "In our r²SCAN tests, work functions were 0.2 eV too low on average and up to 0.7 (37 faces of 16 crystals), and five elements' mean surface energies within 21% of measurement; compounds' are untested."}, "notes": ["The surface stress is rough: in our test on one face of a metal, it went from 0.8 to 1.9 N/m with the mesh and the thickness.", "The cut leaves half of one plane on each side, and a face that ends in a whole plane can have very different values.", "The cut breaks 18.4 Sc–Au (2.93 Å), 18.4 Sc–Ru (2.77 Å), 13.8 Sc–Sc (3.06 to 3.27 Å) and 4.6 Au–Au (3.27 Å) bonds per nm², for the two new faces together.", "The slab is bare and stoichiometric. A learned potential (PET-OMat) chose its cut and starting positions, from which r²SCAN relaxed it. A reconstruction may have been missed, and no other thickness was tried.", "The values leave out spin–orbit coupling."], "structure": {"cell": {"a": 3.27, "c": 6.651}, "sites": [["Sc", "2g", 0, 0, 0.2302], ["Ru", "1c", 0.5, 0.5, 0], ["Au", "1d", 0.5, 0.5, 0.5]], "relaxed_in": "r²SCAN", "starting_structure": "a calculated one from the Alexandria database", "slab": {"atoms": 40, "thickness_A": 16.3, "surface_cell": {"a": 3.27, "b": 13.3, "gamma": 90.0}}}, "values": {"surface_energy_J_per_m2": 2.04, "work_function_eV": 3.16, "tensile_surface_stress_averaged_over_directions_N_per_m": 1.4, "outer_atoms_move_out_from_slab_middle_A": {"Sc": -0.28}}, "ground_state": {"method": "r²SCAN", "program": "dft", "energy_above_hull_meV_per_atom": 0, "magnetic_order": "none"}, "notes_on_the_results": {"notes": ["Another cut of this face gives 1.97 J/m², as the mean of its two sides.", "Another cut of this face gives 1.81 J/m²."]}, "run_times": {"this_property": ["The learned potential PET-OMat, first guess at the structure, which DFT may not use (4 atoms): 10 s on 4 vCPUs (Intel Xeon).", "The learned potential PET-OMat, screening and relaxations of candidate slabs, 3 runs (at most 112 atoms): from 23 s (1 face) to 1.9 min (14 faces) on 16 vCPUs, summing to 2.8 min.", "r²SCAN relaxation in a fixed cell (8 atoms, 144 k-points, cell with vacuum, 4 steps): 20 s on 4 vCPUs (AMD EPYC).", "r²SCAN relaxation in a fixed cell, 5 runs (cell with vacuum): from 83 s (20 atoms, 72 k-points, 5 steps) to 2.9 min (40 atoms, 36 k-points, 5 steps) on 16 vCPUs (Intel Xeon), summing to 9.9 min.", "r²SCAN single point, 5 runs: from 29 s (4 atoms, 2,890 k-points) to 79 s (8 atoms, 1,700 k-points) on 4 vCPUs (Intel Xeon), summing to 4.6 min.", "r²SCAN single point, 7 runs: from 18 s (8 atoms, 1,620 k-points) to 2.4 min (40 atoms, 81 k-points, cell with vacuum) on 16 vCPUs, summing to 8.8 min.", "Together these used 6.1 vCPU-hours.", "These runs were for 6 cuts of its faces together."]}}